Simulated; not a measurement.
{"formula": "Ba2Pt4ZnIn3", "space_group": "P-4m2", "property": "relaxed structure and formation energy", "method": {"name": "r²SCAN", "program": "our DFT code", "known_error": "On alloys and other crystals with few anions or none in our tests, it missed measured formation enthalpies by 0.05 eV per atom and volumes by 1.5% on average. Its competing phases and elements may have used any of our builds. Put on one zero, their energies agreed within 0.13 meV per atom in nine of ten, but about one magnetic run in fifty ended in another state."}, "notes": ["A learned potential took the relaxation's first steps, and DFT finished it. No distortion of lower symmetry was looked for, except any that an order of spins or orbitals brings, so the crystal may be unstable against one.", "The values with spin–orbit coupling rest on a further run, with no atom moved. All the others leave it out. In our tests on six compounds, our DFT code and VASP differed by 0.01 eV per atom on average in the coupling's effect on the formation energy.", "The hull is built from a list of measured and predicted phases of these elements, in the same method. Most of those were relaxed by a learned potential and then loosely by DFT, which in a few left the potential's cell as it was.", "In our tests the cohesive energies of 22 transition metals missed by 0.4 eV per atom on average, and a compound carries its elements' errors in proportion.", "The states at the Fermi level are averaged over about 0.1 eV.", "A label such as Pt1 counts that element's sites, in the structure's order.", "The formation energy is relative to bcc Ba, fcc Pt, hcp Zn and tetragonal In.", "Our list of phases has no other structure of this formula, so none was compared."], "values": {"formation_energy_eV_per_atom": -0.75, "energy_above_hull_meV_per_atom": 50, "cohesive_energy_eV_per_atom": 4.3, "band_gap_eV": 0.0, "states_at_fermi_level_per_eV_per_atom": 0.49, "unenhanced_sommerfeld_coefficient_mJ_per_K2_per_mol_of_atoms": 1.16, "density_g_per_cm3": 10.23, "volume_Å3_per_atom": 23.77, "magnetic_order": "none", "formation_energy_with_spin_orbit_eV_per_atom": -0.713, "band_gap_with_spin_orbit_eV": 0.0, "states_at_fermi_level_with_spin_orbit_per_eV_per_atom": 0.5, "dimensions_of_bonding": 3, "is_polar": false, "nearest_neighbours_Å": {"Pt–In": 2.69, "Pt–Zn": 2.69, "Ba–Pt": 3.5}, "neighbours": {"Ba": "8 Pt (4 at 3.50 and 4 at 3.66 Å), 2 Zn at 3.58 Å and 7 In (2 at 3.58, 4 at 3.60 and 1 at 3.85 Å)", "Pt1 and Pt2": "4 In at 2.71 Å, 4 Pt at 3.37 Å and 4 Ba at 3.50 Å", "Pt3": "2 Zn at 2.69 Å, 3 In (2 at 2.69 and 1 at 2.71 Å) and 4 Ba at 3.66 Å", "Zn": "4 Pt at 2.69 Å, 4 In at 3.37 Å and 4 Ba at 3.58 Å", "In1": "4 Pt at 2.69 Å, 4 Zn at 3.37 Å and 4 Ba at 3.58 Å", "In2": "5 Pt at 2.71 Å and 5 Ba (4 at 3.60 and 1 at 3.85 Å)"}, "lowest_mixture_of_other_formulas": [{"formula": "Ba4Pt9In13", "space_group": "P-6m2", "share_of_atoms": 0.351, "formation_energy_eV_per_atom": -0.765, "structure_is_by_analogy": true}, {"formula": "Ba3Pt4In4", "space_group": "Immm", "share_of_atoms": 0.342, "formation_energy_eV_per_atom": -0.833, "structure_is_from": "OQMD"}, {"formula": "BaPt3Zn2", "space_group": "P6/mmm", "share_of_atoms": 0.3, "formation_energy_eV_per_atom": -0.799, "structure_is_from": "Alexandria"}, {"formula": "Ba2Pt3", "space_group": "Cmce", "share_of_atoms": 0.007, "formation_energy_eV_per_atom": -0.903, "structure_is_from": "OQMD"}], "energy_above_that_mixture_meV_per_atom": 50}, "structure": {"cell": {"a": 4.763, "c": 10.479}, "sites": [["Ba", "2g", 0, 0.5, 0.2448], ["Pt", "1a", 0, 0, 0], ["Pt", "1b", 0.5, 0.5, 0], ["Pt", "2g", 0, 0.5, 0.6187], ["Zn", "1c", 0.5, 0.5, 0.5], ["In", "1d", 0, 0, 0.5], ["In", "2g", 0, 0.5, 0.8771]], "relaxed_in": "r²SCAN", "before_relaxation": {"source": "a calculated one from the Alexandria database", "space_group": "P-4m2", "cell": {"a": 4.783, "c": 10.655}, "sites": [["Ba", "2g", 0, 0.5, 0.2443], ["Pt", "1a", 0, 0, 0], ["Pt", "1b", 0.5, 0.5, 0], ["Pt", "2g", 0, 0.5, 0.6205], ["Zn", "1c", 0.5, 0.5, 0.5], ["In", "1d", 0, 0, 0.5], ["In", "2g", 0, 0.5, 0.8764]]}}, "notes_on_the_results": {"notes": ["No lower state came from starting with parallel spins."]}, "run_times": {"relaxation_and_ground_state": ["The learned potential PET-MAD, first guess at the structure, which DFT may not use (10 atoms): 16 s on 4 vCPUs (AMD EPYC).", "Our DFT code, r²SCAN single point, 5 runs (10 atoms): from 12 s (128 k-points, light settings) to 30 s (384 k-points) on 4 vCPUs (AMD EPYC), summing to 1.7 min.", "Our DFT code, r²SCAN relaxation (10 atoms, 192 k-points, 5 steps): 13 s on 16 vCPUs (AMD EPYC).", "Our DFT code, r²SCAN single point with band energies (10 atoms, 192 k-points, bands at 121 k-points): 16 s on 16 vCPUs (AMD EPYC).", "Our DFT code, r²SCAN single point with density of states (10 atoms, 72 k-points, 576-point k-mesh for the density of states): 30 s on 4 vCPUs (AMD EPYC).", "Our DFT code, r²SCAN+SOC single point with density of states (10 atoms, 72 k-points, 576-point k-mesh for the density of states): 52 s on 16 vCPUs (AMD EPYC).", "Together these used 31 vCPU-minutes."]}}